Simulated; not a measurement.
{"formula": "LaYPtAg", "space_group": "F-43m", "property": "orbital make-up of the electronic states", "method": {"name": "r²SCAN, with Löwdin's projections of the states", "program": "our DFT code", "known_error": "In our tests on 61 crystals, our DFT code and VASP agreed within 0.05 eV on a centre and 1 point on a share nine times in ten, but another choice of orbitals often changes a share by 10 to 60% of itself, and typically moves a centre by 0.1 eV, or by 0.3 for an early metal's d and 0.7 for a metal's p."}, "notes": ["Our DFT code projects the states on free atoms' orbitals, made orthogonal by Löwdin's method, and our own script averages over energy, so counts and shares are approximate.", "A shell's centre is the mean energy of the middle 80% of its filled states, over all its element's atoms, and its marks are the means around their 10% and 90% points. Its count includes its share of the bonds, so a formally empty shell has one too.", "Energies are from the Fermi level, and states are counted down to −12 eV, or −17 for La 5d and Y 4d. A shell may have gaps between its marks, so its centre is a mean and needn't be a level. Weight in a distant band can pull a mark far out, and the centre too.", "Densities of states are of both spins, and are converged to about 5%, except beside narrow peaks and in dips. Those at the Fermi level are averaged over about 0.1 eV, so beside a steep edge they take in its tail.", "The rest of the states lies in shells that aren't named, such as most elements' outer s, or in no orbital, as between the atoms. Most metals' empty p shells aren't projected on, so their neighbours' counts and shares take in part of that weight.", "The d shells of La and Y are wide enough to take in part of the neighbours' states, so their weight in the filled states and at the Fermi level can be too high.", "The f shell of La is empty in the free atom, so its count is mixed in from other states, and its weight in the filled states and at the Fermi level depends much on the projection.", "These states are calculated without spin–orbit coupling, which would split Pt 5d."], "values": {"filled_shells": {"La 5d": {"electrons_per_atom": 2.4, "centre_eV": -2.39, "lower_mark_eV": -5.1, "upper_mark_eV": -0.3}, "La 4f": {"electrons_per_atom": 0.2, "centre_eV": -2.26, "lower_mark_eV": -4.9, "upper_mark_eV": -0.2}, "Y 4d": {"electrons_per_atom": 1.9, "centre_eV": -2.37, "lower_mark_eV": -4.9, "upper_mark_eV": -0.3}, "Pt 5d": {"electrons_per_atom": 9.0, "centre_eV": -3.32, "lower_mark_eV": -3.9, "upper_mark_eV": -2.5}, "Ag 4d": {"electrons_per_atom": 9.7, "centre_eV": -5.44, "lower_mark_eV": -5.6, "upper_mark_eV": -4.8}}, "states_at_the_fermi_level_per_eV_per_atom": 0.67, "mean_states_per_eV_per_atom_in_ranges_from_the_fermi_level": {"−1.5 to 0 eV": 0.49, "−0.3 to 0 eV": 0.58, "0 to 0.3 eV": 0.72, "0 to 1.5 eV": 1.0}, "shares_at_the_fermi_level_percent": {"La 5d": 30, "Y 4d": 28, "Pt 5d": 9, "La 4f": 4, "Ag 4d": 2, "the rest": 27}, "states_at_the_fermi_level_per_eV_per_atom_of_its_element": {"La 5d": 0.8, "La 4f": 0.1, "Y 4d": 0.76, "Pt 5d": 0.23, "Ag 4d": 0.067}}, "structure": {"cell": {"a": 7.278}, "sites": [["La", "4a", 0, 0, 0], ["Y", "4b", 0.5, 0.5, 0.5], ["Pt", "4c", 0.25, 0.25, 0.25], ["Ag", "4d", 0.75, 0.75, 0.75]], "relaxed_in": "r²SCAN", "starting_structure": "a calculated one from the Alexandria database"}, "ground_state": {"method": "r²SCAN", "program": "our DFT code", "energy_above_hull_meV_per_atom": 96, "magnetic_order": "none"}, "notes_on_the_results": {"notes": ["Within 1.5 eV of the Fermi level the density of states, per eV and atom and averaged over about 0.1 eV, is highest (1.61) at +1.15 eV. Within 1.5 eV of the Fermi level it is lowest (0.10) at the lower end of that range."]}, "run_times": {"this_property": ["Our DFT code, r²SCAN single point with density of states (4 atoms, 9×9×9 k-mesh, 16×16×16 k-mesh for the density of states): 23 s on 4 vCPUs (AMD EPYC)."]}}